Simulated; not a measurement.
{"material": "amorphous SiO₂/largely crystalline HfO₂ with an oxide layer of 50% Be and 50% Nb, at 10.9×10¹⁴ cations/cm²", "family": "thinner and thicker dipole layers between amorphous silica and largely crystalline hafnia", "design": {"dopant": "Nb", "codopant": "Be", "share": 50, "cations": 12}, "added_cations_1e14_per_cm2": {"Be": 5.44, "Nb": 5.44}, "method": "Learned potentials made this structure. NEP89 quenched the two films, and PET-MAD relaxed them, and then, with every mass set to 25 u, melted the middle of the stack at 5000 K, held it at 3200 K for 4.5 ps, cooled it to 1400 K in 9 ps and then to 100 K, and relaxed it. r²SCAN at 500 eV (PAW, Γ point, dipole correction) then relaxed it for up to 12 steps, towards 0.12 eV/Å. Atoms tagged 0 stayed where the potentials put them, and those tagged 2 moved as one body. The undoped stacks' and crystalline oxides' values were calculated beforehand in the DFT code, with the same PAW files. A threshold shift is the vacuum step of a blank, which is the same stack with a layer of HfO₂, less this stack's. The blank's layer has as many cations as this one. What HSE06 adds to the blank is taken from a blank with eight. No cell was tested for whether bonds still join the silica to the hafnia.", "check_against_measurements": "At this dose the method failed its check. With La, Al and Y, mean shifts from the blank were 0.37 V off, where predicting no shift gives 0.29, though the three came out in the measured order. From the stack with no layer, which wasn't the check's zero, they were 0.20 V off. The measured values were interpolated or scaled from other doses, and the other elements and quantities are unchecked at this one. No measured shift was compared for Be. No measured shift was compared for Nb.", "limits": "There is no silicon channel, gate metal or fixed charge, and the layer was put at the interface by hand. The potentials have no explicit long-range electrostatics. PET-MAD's energies favour large dipoles more than r²SCAN's do, so it probably exaggerates differences between layers. The slab's free faces can set its gap. The melt's height is fixed by an assumed volume for each oxide, which the added thickness mostly repeats.", "note": "This is one small glass. Its step scatters from glass to glass by 0.6 to 1.2 V, depending on the layer, so only the mean of many is a prediction. A state's shares are as the DFT code divides it among the atoms, and another division would give other shares.", "zero_of_the_shifts": "The blank only adds HfO₂ to HfO₂, which should shift nothing, yet its vacuum step lies 0.41 ± 0.05 V from that of the stack with no layer, for an unknown cause. So the zero of these shifts is unsure by about that much, and those from the blank were mostly more negative than the measured ones. This layer's mean shift is negative from the blank and positive from the stack with no layer, so the calculation doesn't show which way it moves a threshold.", "threshold_shift_of_all_cells_V": {"mean": -0.128, "standard_error": 0.07, "cells": 126, "mean_from_the_stack_with_no_layer": 0.292}, "r2SCAN": {"vacuum_step_hafnia_less_silica_eV": -0.616, "slab_gap_eV": 3.225, "highest_filled_state_shares": {"O": 0.95, "Si": 0.0, "Hf": 0.05, "Nb": 0.0, "Be": 0.0}, "lowest_empty_state_shares": {"O": 0.4, "Si": 0.0, "Hf": 0.07, "Nb": 0.53, "Be": 0.01}, "threshold_shift_V": -0.822, "largest_force_left_eV_per_angstrom": 0.092, "dopants": {"Be": {"effective_coordination_number": 2.99, "oxygen_bond_angstrom": 1.563, "share_of_its_oxygens_on_Si": 0.29, "share_of_its_oxygens_on_Hf": 0.5}, "Nb": {"effective_coordination_number": 4.7, "oxygen_bond_angstrom": 1.907, "share_of_its_oxygens_on_Si": 0.12, "share_of_its_oxygens_on_Hf": 0.72}}, "Si_O_Si_bridges": 44, "oxygens_on_one_Si": 8, "O_O_bonds": 0}, "structure_from_the_learned_potentials": {"cell_angstrom": [10.5, 10.5, 30.0], "elements": "O Si Si O O Si Si O O Si O O O O O O Si Si O O O O O Si O O O O O Si O O Si Si Si O O O O O Si O Si O O Si O Si O O O O O O Si Si Si O Si O Si O O O O O Si Si Si O O O O O Hf O O O O O Hf O Hf O Hf O O O O Hf O O O O O Hf O Hf Hf O Hf O O Hf Hf O O O O Hf O O Hf O O Hf Hf O Hf Hf O Hf Hf O O O Hf O O O O Hf O Hf O O Hf Hf O O O O O O Nb O O O Nb O O Nb Be Nb Be O O O O O Be Nb Be Nb O Be O O O O O O O Be O O O", "tags": "100010010110110111110011000011111010011100101100100110011100101100100111222212212121221211222221122221211212112212211212111111212112211222111111111111111111111111111111111111111", "positions_angstrom": [[0.936, 5.218, 9.49], [0.858, 0.258, 6.648], [0.683, 7.931, 6.3], [0.767, 7.976, 7.93], [6.784, 2.823, 12.9], [5.648, 7.048, 6.555], [1.409, 3.101, 6.713], [2.013, 7.166, 13.724], [6.904, 7.275, 5.502], [2.517, 1.576, 13.208], [9.987, 9.494, 12.428], [8.52, 2.298, 8.176], [3.344, 2.792, 12.532], [4.229, 10.492, 10.335], [2.857, 6.079, 8.02], [2.523, 0.207, 12.286], [0.703, 6.312, 13.229], [6.599, 1.244, 13.283], [8.242, 7.722, 11.44], [2.025, 9.124, 10.202], [10.346, 3.455, 6.455], [1.143, 9.414, 5.766], [10.375, 8.342, 17.299], [9.756, 8.288, 11.358], [4.306, 6.373, 5.899], [8.108, 4.556, 6.954], [7.948, 8.412, 7.587], [8.141, 2.042, 5.702], [6.261, 0.334, 11.979], [7.5, 2.526, 9.426], [7.565, 5.115, 11.794], [0.194, 7.055, 11.867], [4.337, 6.896, 11.517], [8.178, 8.204, 5.966], [5.81, 0.206, 10.435], [1.36, 10.481, 8.171], [1.685, 6.778, 5.772], [0.628, 2.958, 10.907], [6.492, 9.47, 9.609], [10.178, 6.269, 14.478], [8.206, 0.493, 6.256], [6.148, 6.028, 7.703], [7.97, 3.582, 12.095], [6.993, 0.261, 7.351], [0.951, 2.11, 13.323], [3.156, 9.662, 11.24], [1.627, 2.932, 8.3], [8.802, 3.104, 6.779], [10.038, 8.962, 9.904], [5.395, 8.51, 7.284], [6.852, 3.969, 9.205], [8.323, 2.653, 10.803], [3.218, 6.846, 10.335], [9.749, 0.4, 6.77], [2.838, 5.842, 6.426], [1.434, 3.66, 9.733], [7.407, 6.451, 10.876], [5.845, 6.88, 10.887], [6.639, 9.308, 8.019], [1.596, 1.596, 6.08], [0.401, 3.366, 12.501], [2.412, 4.269, 6.14], [3.973, 8.437, 12.023], [6.268, 1.524, 9.628], [9.667, 7.594, 5.777], [8.064, 9.692, 5.261], [2.501, 5.729, 9.518], [0.899, 9.18, 9.021], [7.376, 5.182, 8.271], [8.061, 6.142, 9.396], [9.363, 3.603, 12.903], [2.958, 4.228, 10.228], [4.632, 6.551, 22.927], [4.302, 8.3, 24.738], [3.154, 10.051, 24.312], [7.111, 4.801, 24.692], [8.574, 1.172, 20.411], [9.555, 8.304, 24.735], [7.154, 10.054, 22.733], [0.851, 3.631, 18.94], [0.49, 1.301, 23.206], [6.021, 3.23, 15.837], [5.747, 4.8, 23.214], [6.049, 8.286, 21.089], [3.157, 3.05, 24.31], [1.859, 4.806, 24.688], [4.734, 6.827, 15.416], [7.16, 6.545, 22.731], [4.114, 5.557, 12.371], [7.149, 10.001, 20.646], [4.63, 3.051, 22.919], [4.628, 10.054, 22.928], [9.881, 6.554, 22.922], [1.858, 1.301, 24.678], [9.554, 4.806, 24.739], [2.102, 10.069, 20.485], [3.177, 8.407, 20.413], [8.41, 6.551, 24.315], [5.745, 1.303, 23.217], [9.552, 1.297, 24.734], [8.408, 3.052, 24.32], [8.155, 9.464, 18.843], [1.904, 3.055, 22.726], [2.123, 3.083, 20.605], [2.131, 4.723, 17.533], [7.16, 3.051, 22.734], [0.249, 10.144, 19.269], [9.88, 3.055, 22.93], [0.706, 1.404, 21.019], [9.893, 8.223, 19.448], [9.874, 10.051, 22.917], [7.113, 8.301, 24.684], [2.282, 6.667, 20.589], [1.904, 10.048, 22.725], [1.909, 6.55, 22.726], [7.322, 2.861, 20.588], [7.257, 6.656, 20.626], [4.299, 1.305, 24.738], [4.322, 1.364, 18.758], [3.156, 6.55, 24.313], [3.135, 3.841, 16.169], [4.778, 4.738, 19.418], [1.05, 10.115, 17.154], [3.309, 4.76, 20.95], [0.682, 4.733, 21.114], [7.594, 7.865, 16.937], [0.495, 4.805, 23.211], [0.746, 8.34, 21.052], [1.861, 8.303, 24.683], [5.074, 4.995, 17.308], [0.662, 6.508, 19.318], [8.408, 10.05, 24.314], [7.111, 1.305, 24.693], [9.294, 6.872, 16.164], [3.325, 3.237, 18.822], [4.301, 4.797, 24.733], [0.494, 8.304, 23.207], [5.743, 8.302, 23.214], [8.565, 4.743, 20.907], [6.151, 1.282, 21.183], [6.032, 6.459, 18.962], [8.062, 0.75, 13.808], [8.551, 8.259, 20.938], [2.632, 0.097, 18.456], [9.725, 3.083, 17.22], [0.22, 1.541, 17.235], [7.208, 0.583, 16.53], [2.889, 1.13, 14.686], [9.376, 9.953, 14.14], [4.676, 1.227, 16.785], [0.194, 10.382, 15.287], [9.915, 4.946, 19.631], [7.298, 4.044, 15.838], [2.949, 7.493, 15.34], [3.517, 4.192, 11.995], [3.273, 1.315, 20.615], [8.581, 3.143, 15.84], [1.992, 6.427, 16.395], [2.496, 9.114, 16.067], [8.763, 8.401, 14.824], [4.669, 3.888, 16.261], [6.777, 9.625, 17.532], [4.195, 1.016, 15.309], [5.966, 6.683, 16.96], [8.708, 3.402, 18.794], [10.052, 0.837, 20.154], [10.412, 4.908, 17.048], [8.747, 6.451, 19.023], [1.159, 4.796, 12.773], [3.146, 5.943, 18.805], [7.523, 5.594, 16.12], [5.26, 8.508, 17.193], [5.838, 2.92, 19.2], [6.083, 1.648, 15.998], [5.57, 1.031, 14.496], [6.062, 4.829, 21.037], [5.81, 10.416, 19.052]]}, "structure_after_r2SCAN": {"cell_angstrom": [10.5, 10.5, 30.0], "elements": "O Si Si O O Si Si O O Si O O O O O O Si Si O O O O O Si O O O O O Si O O Si Si Si O O O O O Si O Si O O Si O Si O O O O O O Si Si Si O Si O Si O O O O O Si Si Si O O O O O Hf O O O O O Hf O Hf O Hf O O O O Hf O O O O O Hf O Hf Hf O Hf O O Hf Hf O O O O Hf O O Hf O O Hf Hf O Hf Hf O Hf Hf O O O Hf O O O O Hf O Hf O O Hf Hf O O O O O O Nb O O O Nb O O Nb Be Nb Be O O O O O Be Nb Be Nb O Be O O O O O O O Be O O O", "tags": "100010010110110111110011000011111010011100101100100110011100101100100111222212212121221211222221122221211212112212211212111111212112211222111111111111111111111111111111111111111", "positions_angstrom": [[1.025, 5.214, 9.57], [0.858, 0.258, 6.648], [0.683, 7.931, 6.3], [0.767, 7.976, 7.93], [6.926, 2.795, 12.832], [5.648, 7.048, 6.555], [1.409, 3.101, 6.713], [2.257, 7.117, 13.686], [6.904, 7.275, 5.502], [2.678, 1.551, 13.195], [10.184, 9.474, 12.448], [8.52, 2.298, 8.176], [3.49, 2.731, 12.442], [4.288, 10.493, 10.357], [2.857, 6.079, 8.02], [2.602, 0.158, 12.308], [0.915, 6.3, 13.23], [6.801, 1.219, 13.239], [8.396, 7.681, 11.483], [2.076, 9.106, 10.177], [10.346, 3.455, 6.455], [1.143, 9.414, 5.766], [10.733, 8.384, 17.275], [9.902, 8.264, 11.404], [4.306, 6.373, 5.899], [8.108, 4.556, 6.954], [7.948, 8.412, 7.587], [8.141, 2.042, 5.702], [6.379, 0.277, 11.982], [7.537, 2.544, 9.441], [7.719, 5.108, 11.793], [0.37, 7.042, 11.875], [4.461, 6.875, 11.498], [8.178, 8.204, 5.966], [5.873, 0.191, 10.456], [1.36, 10.481, 8.171], [1.685, 6.778, 5.772], [0.765, 2.907, 10.925], [6.525, 9.458, 9.608], [10.434, 6.264, 14.505], [8.206, 0.493, 6.256], [6.148, 6.028, 7.703], [8.124, 3.576, 12.076], [6.993, 0.261, 7.351], [1.12, 2.105, 13.348], [3.211, 9.631, 11.226], [1.627, 2.932, 8.3], [8.802, 3.104, 6.779], [10.077, 8.957, 9.936], [5.395, 8.51, 7.284], [6.852, 3.969, 9.205], [8.454, 2.692, 10.75], [3.382, 6.827, 10.283], [9.749, 0.4, 6.77], [2.838, 5.842, 6.426], [1.521, 3.646, 9.745], [7.538, 6.445, 10.888], [5.985, 6.893, 10.922], [6.639, 9.308, 8.019], [1.596, 1.596, 6.08], [0.555, 3.345, 12.512], [2.412, 4.269, 6.14], [4.057, 8.41, 11.994], [6.331, 1.527, 9.68], [9.667, 7.594, 5.777], [8.064, 9.692, 5.261], [2.594, 5.712, 9.53], [0.899, 9.18, 9.021], [7.376, 5.182, 8.271], [8.112, 6.128, 9.377], [9.51, 3.568, 12.892], [3.07, 4.198, 10.175], [5.13, 6.613, 22.896], [4.8, 8.362, 24.706], [3.651, 10.112, 24.28], [7.609, 4.863, 24.66], [9.029, 1.223, 20.372], [10.053, 8.365, 24.704], [7.651, 10.116, 22.701], [1.256, 3.659, 18.903], [0.988, 1.363, 23.174], [6.372, 3.241, 15.798], [6.244, 4.862, 23.182], [6.509, 8.346, 21.047], [3.654, 3.112, 24.278], [2.356, 4.868, 24.656], [5.047, 6.893, 15.389], [7.657, 6.607, 22.699], [4.245, 5.51, 12.31], [7.592, 10.076, 20.611], [5.127, 3.113, 22.887], [5.126, 10.115, 22.896], [10.379, 6.616, 22.891], [2.355, 1.363, 24.646], [10.052, 4.868, 24.707], [2.544, 10.101, 20.442], [3.626, 8.449, 20.35], [8.907, 6.613, 24.284], [6.242, 1.365, 23.185], [10.05, 1.358, 24.702], [8.906, 3.114, 24.289], [8.535, 9.502, 18.798], [2.402, 3.117, 22.694], [2.57, 3.134, 20.573], [2.545, 4.762, 17.502], [7.658, 3.113, 22.702], [0.658, 10.192, 19.246], [10.378, 3.117, 22.898], [1.158, 1.465, 20.98], [10.315, 8.285, 19.428], [10.372, 10.113, 22.886], [7.611, 8.362, 24.652], [2.722, 6.715, 20.558], [2.402, 10.11, 22.693], [2.406, 6.612, 22.694], [7.769, 2.927, 20.551], [7.693, 6.719, 20.585], [4.796, 1.367, 24.706], [4.717, 1.421, 18.729], [3.654, 6.612, 24.282], [3.502, 3.873, 16.11], [5.217, 4.774, 19.388], [1.414, 10.157, 17.117], [3.789, 4.798, 20.921], [1.172, 4.803, 21.068], [7.914, 7.912, 16.925], [0.993, 4.867, 23.179], [1.212, 8.405, 21.018], [2.359, 8.365, 24.651], [5.428, 5.028, 17.265], [1.075, 6.58, 19.311], [8.906, 10.112, 24.282], [7.608, 1.367, 24.661], [9.611, 6.901, 16.211], [3.732, 3.284, 18.779], [4.799, 4.858, 24.701], [0.992, 8.366, 23.176], [6.24, 8.364, 23.182], [9.054, 4.827, 20.9], [6.619, 1.35, 21.15], [6.431, 6.488, 18.932], [8.279, 0.755, 13.717], [9.004, 8.318, 20.915], [3.023, 0.135, 18.417], [10.124, 3.132, 17.241], [0.606, 1.58, 17.225], [7.535, 0.588, 16.442], [3.132, 1.157, 14.668], [9.625, 9.996, 14.163], [4.993, 1.253, 16.75], [0.484, 10.41, 15.272], [10.368, 5.017, 19.599], [7.641, 4.071, 15.867], [3.25, 7.507, 15.268], [3.683, 4.136, 11.932], [3.714, 1.359, 20.576], [8.934, 3.18, 15.9], [2.331, 6.47, 16.383], [2.833, 9.138, 15.989], [9.061, 8.431, 14.839], [5.034, 3.927, 16.211], [7.123, 9.672, 17.518], [4.451, 1.053, 15.292], [6.292, 6.734, 16.944], [9.108, 3.452, 18.813], [10.503, 0.902, 20.12], [10.755, 4.992, 17.114], [9.156, 6.509, 18.977], [1.314, 4.772, 12.757], [3.535, 5.967, 18.776], [7.848, 5.625, 16.128], [5.6, 8.54, 17.244], [6.257, 2.966, 19.17], [6.39, 1.654, 15.944], [5.804, 1.026, 14.476], [6.547, 4.875, 20.987], [6.212, 10.493, 19.036]]}, "run_times": ["melt and quench of 2 cells with the learned potential PET-MAD, 64 runs (177 atoms): 2,100 to 5,420 s each on 4 vCPUs (AMD EPYC, Intel Xeon).", "r²SCAN relaxation, 127 runs (177 atoms): 115 to 738 s each on 16 vCPUs (AMD EPYC, Intel Xeon).", "HSE06 single point, 4 runs (177 atoms): 435 to 541 s each on 16 vCPUs (AMD EPYC)."]}